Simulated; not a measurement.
{"formula": "La3Ni4Al4", "space_group": "I-43m", "property": "Bader charges", "method": {"name": "r²SCAN, with Bader's analysis of the density", "program": "our DFT code", "known_error": "In our tests on over 100 crystals, our DFT code's and VASP's mean charges of an element differed by 0.01 e in the median, and by about 0.3 e at most, in perchlorates, where our DFT code's match a calculation with all the electrons."}, "notes": ["A Bader charge is not an oxidation state: in a salt it's usually smaller, and in an alloy it also counts how the atoms share the space.", "Our own script averages the atoms' charges, and gives any maximum of the density on a bond between two like atoms of a non-metal or metalloid to those atoms.", "Electrons between the atoms, as in an electride, count as an atom's unless the density has a maximum there."], "caution": "The crystal's structure or ground state is in some doubt; see the notes after the results.", "values": {"mean_charges_e": {"La": 1.22, "Ni": -1.64, "Al": 0.72}, "mean_basin_volumes_Å3": {"La": 23.3, "Ni": 20.9, "Al": 14.5}}, "structure": {"cell": {"a": 7.507}, "sites": [["La", "6b", 0, 0.5, 0.5], ["Ni", "8c", 0.1205, 0.1205, 0.1205], ["Al", "8c", 0.3036, 0.3036, 0.3036]], "relaxed_in": "r²SCAN", "starting_structure": "a calculated one from the Alexandria database"}, "ground_state": {"method": "r²SCAN", "program": "our DFT code", "energy_above_hull_meV_per_atom": 72, "magnetic_order": "ferromagnetic"}, "notes_on_the_results": {"notes": ["The remaining notes are on the crystal's structure and ground state.", "DFT often gives a metal weak moments that the real one lacks, so this one's may not be real."]}, "run_times": {"this_property": ["Our DFT code, r²SCAN single point with Bader charges (11 atoms, 8×8×8 k-mesh, spin-polarised): 96 s on 4 vCPUs (Intel Xeon)."]}}